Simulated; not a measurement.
{"formula": "C6H8BrNO", "space_group": "P2_1/c", "property": "Bader charges", "method": {"name": "r²SCAN+rVV10, with Bader's analysis of the density", "program": "our DFT code", "known_error": "In our tests on over 100 crystals, our DFT code's and VASP's mean charges of an element differed by 0.01 e in the median, and by about 0.3 e at most, in perchlorates, where our DFT code's match a calculation with all the electrons."}, "notes": ["Sites are numbered by element in the order of the structure's list, and are given only where an element's atoms differ by 0.05 e or more.", "A Bader charge is not an oxidation state: in a salt it's usually smaller, and in an alloy it also counts how the atoms share the space.", "Our own script averages the atoms' charges, and gives any maximum of the density on a bond between two like atoms of a non-metal or metalloid to those atoms.", "The remaining notes are on the crystal's structure and ground state.", "In a crystal of molecules, the gap in r²SCAN+rVV10 was typically 35 to 45% narrower than by G₀W₀ in our tests."], "structure": {"cell": {"a": 7.408, "b": 6.158, "c": 16.823, "beta": 111.46}, "sites": [["C", "4e", 0.1725, 0.1152, 0.2106], ["C", "4e", 0.1715, 0.1114, 0.2931], ["C", "4e", 0.2451, 0.2019, 0.6847], ["C", "4e", 0.2413, 0.2135, 0.8477], ["C", "4e", 0.3159, 0.0243, 0.7374], ["C", "4e", 0.3122, 0.0311, 0.8196], ["H", "4e", 0.119, 0.5204, 0.6674], ["H", "4e", 0.1171, 0.5304, 0.8152], ["H", "4e", 0.1237, 0.2291, 0.0564], ["H", "4e", 0.2406, 0.2162, 0.912], ["H", "4e", 0.2495, 0.0389, 0.5769], ["H", "4e", 0.3701, 0.2225, 0.0975], ["H", "4e", 0.3693, 0.6186, 0.2153], ["H", "4e", 0.3339, 0.6472, 0.4183], ["O", "4e", 0.3794, 0.646, 0.3699], ["N", "4e", 0.2477, 0.1974, 0.5985], ["Br", "4e", 0.2169, 0.7108, 0.5182]], "relaxed_in": "r²SCAN+rVV10", "starting_structure": "a measured one from the Crystallography Open Database"}, "values": {"mean_charges_e": {"C": 0.12, "H": 0.3, "O": -1.22, "N": -1.19, "Br": -0.73}, "charges_of_unlike_sites_e": {"C1": -0.01, "C2": -0.01, "C3": 0.23, "C4": -0.01, "C5": 0.0, "C6": 0.54, "H1": 0.08, "H2": 0.08, "H3": 0.48, "H4": 0.05, "H5": 0.48, "H6": 0.52, "H7": 0.09, "H8": 0.61}, "mean_basin_volumes_Å3": {"C": 10.7, "H": 4.7, "O": 16.3, "N": 13.6, "Br": 42.8}}, "ground_state": {"method": "r²SCAN+rVV10", "program": "our DFT code", "energy_above_hull_meV_per_atom": 165, "magnetic_order": "none"}, "notes_on_the_results": {"notes": ["The basins leave out 2% of the cell, where the density is under 0.001 electrons per bohr³."]}, "run_times": {"this_property": ["Our DFT code, r²SCAN+rVV10 single point with Bader charges (68 atoms, 60 k-points): 40 s on 16 vCPUs (Intel Xeon)."]}}